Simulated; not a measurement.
{"formula": "Pb2MgPuO6", "space_group": "P2_1/c", "property": "relaxed structure and formation energy", "method": {"name": "r²SCAN+U (U = 1 eV on Pu)", "program": "dft", "known_error": "On 18 oxides and halides of Np and Pu in our tests, each left out of the fit of its elements' energies, it missed measured formation enthalpies by 0.04 eV per atom on average, but, partly against estimated enthalpies, it put some halides 0.05 to 0.27 too low."}, "notes": ["A learned potential took the relaxation's first steps, and DFT finished it. No distortion of lower symmetry was looked for, except any that an order of spins or orbitals brings, so the crystal may be unstable against one.", "The values with spin–orbit coupling rest on a further run, with no atom moved and the spins started along c. All the others leave it out. Without spin–orbit coupling, the formation energy of a compound of Pb or Bi is probably too low.", "The hull is built from a list of measured and predicted phases of these elements, in the same method. Most of those were relaxed by a learned potential and then loosely by DFT, which in a few left the potential's cell as it was.", "The energies of the metals with a U, and of O₂, F₂ and Cl₂, each have a shift that is fitted to measured formation enthalpies.", "The density takes Pu's mass number as 244.", "A label such as O1 counts that element's sites, in the structure's order.", "The formation energy is relative to fcc Pb, hcp Mg, Pu's fitted energy and O₂'s fitted energy.", "Our list of phases has no other structure of this formula, so none was compared.", "The moments on plutonium are the spins alone, without the orbital moment, which opposes the spin and is usually as large or larger. The real moments on plutonium, and their order, may be quite different, or they may vanish.", "Plutonium has no stable isotope, so this crystal is radioactive.", "The formation energy isn't corrected for spin–orbit coupling.", "In our tests on NpO₂ and PuO₂, the gap in r²SCAN+U was 0.9 to 1.4 eV too narrow (against the measured gaps in McCleskey et al., J. Appl. Phys. 113, 013515, 2013).", "r²SCAN+U can choose the wrong magnetic order, or give one to a crystal that really has none."], "caution": "Some of these results are doubtful; see the notes after them.", "values": {"formation_energy_eV_per_atom": -2.16, "energy_above_hull_meV_per_atom": 136, "band_gap_eV": 1.07, "gap_is_direct": false, "least_direct_gap_eV": 1.1, "density_g_per_cm3": 9.19, "volume_Å3_per_atom": 14.07, "magnetic_order": "ferromagnetic", "kind_of_order_is_decided_in_this_method": false, "net_moment_μB_per_formula_unit": 2.0, "band_gap_with_spin_orbit_eV": 1.07, "dimensions_of_bonding": 3, "is_polar": false, "nearest_neighbours_Å": {"Pu–O": 1.97, "Mg–O": 2.1, "Pb–O": 2.41}, "neighbours": {"Pb": "7 O at 2.41 to 2.94 Å [3 more O at 3.24 to 3.32 Å]", "Mg": "6 O (2 at 2.10, 2 at 2.11 and 2 at 2.17 Å) [MgO₆ octahedron, angles 85 to 95°]", "Pu": "6 O (2 at 1.97, 2 at 2.06 and 2 at 2.22 Å) [PuO₆ octahedron, uneven bonds, angles 86 to 94°]", "O1": "1 Mg at 2.11 Å, 1 Pu at 2.22 Å and 2 Pb at 2.41 and 2.49 Å", "O2": "1 Pu at 2.06 Å, 1 Mg at 2.10 Å and 2 Pb at 2.54 and 2.67 Å", "O3": "1 Pu at 1.97 Å, 1 Mg at 2.17 Å and 3 Pb (1 at 2.79, 1 at 2.87 and 1 at 2.94 Å)"}, "shortest_distances_of_other_pairs_Å": {"Pb–Mg": 3.31, "Pb–Pu": 3.44, "Pb–Pb": 3.86}, "lowest_mixture_of_other_formulas": [{"formula": "Pb3O4", "space_group": "P4_2/mbc", "share_of_atoms": 0.35, "formation_energy_eV_per_atom": -1.251, "structure_is_from": "the Materials Project"}, {"formula": "PbMg2O4", "space_group": "Fd-3m", "share_of_atoms": 0.35, "formation_energy_eV_per_atom": -2.215, "structure_is_by_analogy": true}, {"formula": "PuO2", "space_group": "Fm-3m", "share_of_atoms": 0.3, "formation_energy_eV_per_atom": -3.613, "structure_is_from": "the Materials Project"}], "energy_above_that_mixture_meV_per_atom": 136}, "structure": {"cell": {"a": 5.759, "b": 5.735, "c": 10.179, "beta": 123.17}, "sites": [["Pb", "4e", 0.2112, 0.0427, 0.7375], ["Mg", "2a", 0, 0, 0], ["Pu", "2d", 0.5, 0, 0.5], ["O", "4e", 0.1829, 0.025, 0.2444], ["O", "4e", 0.2135, 0.6953, 0.0133], ["O", "4e", 0.3254, 0.2213, 0.0223]], "relaxed_in": "r²SCAN+U (U = 1 eV on Pu)", "before_relaxation": {"source": "a calculated one from the Alexandria database", "space_group": "P2_1/c", "cell": {"a": 5.802, "b": 5.854, "c": 10.197, "beta": 124.32}, "sites": [["Pb", "4e", 0.2355, 0.0377, 0.7474], ["Mg", "2a", 0, 0, 0], ["Pu", "2d", 0.5, 0, 0.5], ["O", "4e", 0.1811, 0.0229, 0.2481], ["O", "4e", 0.2373, 0.7009, 0.025], ["O", "4e", 0.3289, 0.2157, 0.0299]]}}, "notes_on_the_results": {"notes": ["Through its 7 O, Pb shares a face with 1 Mg, edges with 2 Pb, 1 Mg and 3 Pu, and corners with 6 Pb, 2 Mg and 1 Pu. Through its 6 O, Mg shares faces with 2 Pb, edges with 2 Pb, and corners with 4 Pb and 6 Pu. Through its 6 O, Pu shares edges with 6 Pb, and corners with 2 Pb and 6 Mg.", "The magnetic order is undecided, since the lowest states are too close to rank with confidence.", "Occupations of the f shells' natural orbitals, out of 1 for each spin, with U = 1 eV on Pu: Pu, majority 0.99 × 2, 0.54, 0.43, 0.28, 0.23, 0.19 and minority 0.33, 0.27, 0.21, 0.15, 0.14, 0.08, 0.01. These 5f orbitals are found without spin–orbit coupling, which would mix them, so the real states are combinations of them.", "The electrons with a U may settle in several states, and this is the lowest that a search found in this cell.", "The band gap is indirect, from the zone-boundary point k = (0.5, 0.5, −0.5) to the zone-boundary point k = (0.5, 0, 0). Both edges of the gap belong to the majority spin. The least direct gap within one spin lies at the zone-boundary point k = (0.5, 0.5, −0.5). Here k is in the reciprocal axes of the conventional cell.", "Spin–orbit coupling changes the gap by at most a third, and on average narrows the direct gaps by under a third of the least one, so the bands are taken not to be inverted by it."]}, "run_times": {"relaxation_and_ground_state": ["The learned potential PET-OMat, first guess at the structure, which DFT may not use (20 atoms): 10 s on 4 vCPUs (Intel Xeon).", "r²SCAN+U single point, 9 runs (20 atoms): from 15 s (24 k-points, light settings) to 2.1 min (36 k-points, spin-polarised) on 4 vCPUs (Intel Xeon), summing to 8.8 min.", "r²SCAN+U single point, 12 runs (spin-polarised): from 18 s (40 atoms, 12 k-points, light settings) to 5.8 min (40 atoms, 80 k-points) on 16 vCPUs (Intel Xeon), summing to 17 min.", "r²SCAN+U search for the lowest filling of the orbitals, 2 runs (20 atoms, 8 k-points, spin-polarised, light settings): 42 to 44 s each on 4 vCPUs (Intel Xeon).", "r²SCAN+U relaxation (20 atoms, 36 k-points, spin-polarised, 11 steps): 2.6 min on 16 vCPUs (Intel Xeon).", "r²SCAN+U single point with band energies, 3 runs (20 atoms, spin-polarised): from 30 s (24 k-points, bands at 15 k-points) to 1.8 min (160 k-points, bands at 97 k-points) on 16 vCPUs (Intel Xeon), summing to 3.7 min.", "r²SCAN+U+SOC single point with band energies, 2 runs (20 atoms, 24 k-points): 2.2 min (bands at 15 k-points) and 13 min (with a search for the band edges over many further k-points) on 16 vCPUs (Intel Xeon).", "Together these used 11 vCPU-hours."]}}